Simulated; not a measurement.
{"formula": "Ti4IrGa", "space_group": "C2/m", "property": "plasma frequency and Fermi velocity", "method": {"name": "r²SCAN", "program": "The DFT code and BoltzTraP2 26.3.1", "known_error": "In our tests on 28 metals, its plasma frequencies missed the measured ones by 13% in the median and were mostly too high, most of all in the magnets Fe and FeSn, at 1.7 and 2.6 times the measured."}, "notes": ["BoltzTraP2 interpolated the bands from 614 irreducible k-points. The sums over the Fermi surface are at 300 K, without spin–orbit coupling. The plasma frequency is Drude's, unscreened. All electrons are taken to have one mean free path λ, which isn't calculated. Correlations that make electrons heavier are left out."], "structure": {"cell": {"a": 10.286, "b": 3.094, "c": 6.23, "beta": 107.56}, "sites": [["Ti", "4i", 0.3362, 0, 0.6735], ["Ti", "4i", 0.3388, 0, 0.1632], ["Ir", "2a", 0, 0, 0], ["Ga", "2c", 0, 0, 0.5]], "relaxed_in": "r²SCAN", "starting_structure": "a calculated one from the Alexandria database"}, "values": {"plasma_frequency_eV": 3.34, "rms_fermi_velocity_1e5_m_per_s": 3.21, "resistivity_times_mean_free_path_1e-16_ohm_m2": 15.0, "lowest_plasma_frequency_eV": 2.45, "highest_plasma_frequency_eV": 4.29, "resistivity_times_mean_free_path_along_best_axis_1e-16_ohm_m2": 9.6, "resistivity_times_mean_free_path_along_worst_axis_1e-16_ohm_m2": 24.4}, "ground_state": {"method": "r²SCAN", "program": "dft", "energy_above_hull_meV_per_atom": 64, "magnetic_order": "none"}, "notes_on_the_results": {"notes": ["The plasma frequency is 4.29 eV along b, 3.00 at 7° from c and 2.45 at 7° from the normal to the bc plane, with a root mean square of 3.34. On their own k-mesh, these sums have 0.65 states per eV and atom at the Fermi level.", "The resistivity times λ is 9.60 × 10⁻¹⁶ Ω m² along b, 18.1 at 7° from the normal to the ab plane and 24.4 at 7° from a, with a harmonic mean of 15.0."]}, "run_times": {"this_property": ["r²SCAN single point with band energies, 3 runs (6 atoms, 540 k-points): from 7 s (bands at 262 k-points) to 11 s (bands at 614 k-points) on 16 vCPUs (AMD EPYC), summing to 26 s.", "BoltzTraP2, band interpolation and Boltzmann transport, 2 runs (6 atoms, 5 bands): 3 s (262 irreducible k-points) and 4 s (614 irreducible k-points) on 4 vCPUs (Intel Xeon).", "Together these used 7.4 vCPU-minutes."]}}